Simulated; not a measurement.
{"formula": "CaY4Mg5", "space_group": "P4/mmm", "property": "magnetic moments under pressure", "method": {"name": "r²SCAN, from cells of slightly less and more volume with the shape and atoms relaxed, at 0 K", "program": "dft", "known_error": "In our tests of r²SCAN on three strongly magnetic metals, the net moment's fall with pressure was within 12% of the measured one in two of them, but three times too small in YFe₂, and in 29 crystals whose d ln m/d ln V was 1 or more, another meta-GGA found no magnetic order in half, and typically differed by a factor of two in the rest."}, "caution": "The crystal's structure or ground state is in some doubt; see the notes after the results.", "values": {"log_moment_slope_with_log_volume": 0.48, "hydrostatic_bulk_modulus_GPa": 39.6}, "structure": {"cell": {"a": 3.831, "c": 19.356}, "sites": [["Ca", "1a", 0, 0, 0], ["Y", "2g", 0, 0, 0.2065], ["Y", "2g", 0, 0, 0.4018], ["Mg", "1d", 0.5, 0.5, 0.5], ["Mg", "2h", 0.5, 0.5, 0.1084], ["Mg", "2h", 0.5, 0.5, 0.3038]], "relaxed_in": "r²SCAN", "starting_structure": "a calculated one from the Alexandria database"}, "ground_state": {"method": "r²SCAN", "program": "dft", "energy_above_hull_meV_per_atom": 2, "magnetic_order": "ferrimagnetic", "kind_of_order_is_decided_in_this_method": false}, "notes_on_the_results": {"notes": ["With 2% less and more volume (steps of 0.02 in ln V), and the shape and atoms relaxed, in the same magnetic order, the pressure changes by +0.82 and −0.76 GPa, which is a bulk modulus of 39.6 GPa. Each 1% of volume changes a by 0.33% and c by 0.34%.", "The integral of the spin density's size, which is 0.11 μB per atom, changes by −0.93% when squeezed and by +1.00% when stretched, so d ln m/d ln V is 0.48. The net moment changes by −0.005 and +0.005 μB per formula unit.", "The remaining notes are on the crystal's structure and ground state.", "The magnetic order is undecided, since a rougher run with opposed spins, which are slight within the atomic spheres, ended near or below parallel spins and wasn't followed up. DFT often gives a metal weak moments that the real one lacks, so this one's may not be real."]}, "run_times": {"this_property": ["r²SCAN relaxation in a fixed cell, 5 runs (10 atoms, 324 k-points, spin-polarised): from 17 s (1 step) to 1.8 min (3 steps) on 16 vCPUs, summing to 4.4 min."]}}